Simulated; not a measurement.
{"formula": "Na2CeSb2S6", "space_group": "C2/m", "property": "band gap", "method": {"name": "HSE06, without phonons or spin–orbit coupling, but for the values that name the coupling", "program": "dft", "known_error": "In our three tests on gaps that end in an empty f level, HSE06 without spin–orbit coupling lay 0 to 1.1 eV above the measured optical gap."}, "notes": ["The change that spin–orbit coupling makes to the gap is from HSE06 made self-consistent with it.", "Coordinates of k are in the reciprocal axes of the conventional cell.", "The remaining notes are on the crystal's structure and ground state.", "r²SCAN leaves the 4f electron of trivalent Ce at the Fermi level, which can make an insulator a metal. A partly filled 4f shell has several states in r²SCAN, and a calculation can end in one that is up to 0.1 eV per atom above the lowest."], "caution": "The crystal's structure or ground state is in some doubt; see the notes after the results.", "values": {"band_gap_eV": 1.48, "gap_type": "indirect, but nearly direct", "valence_top_at": "zone-boundary point k = (0.5, 0.5, 0)", "conduction_bottom_at": "zone-boundary point k = (0.5, 0.5, −0.5)", "least_direct_gap_eV": 1.5, "least_direct_gap_at": "zone-boundary point k = (0.5, 0.5, 0)", "band_gap_with_spin_orbit_eV": 1.36, "least_direct_gap_with_spin_orbit_eV": 1.37}, "structure": {"cell": {"a": 6.912, "b": 11.99, "c": 6.978, "beta": 109.97}, "sites": [["Na", "4g", 0, 0.1684, 0], ["Ce", "2c", 0, 0, 0.5], ["Sb", "4h", 0, 0.3308, 0.5], ["S", "4i", 0.2452, 0, 0.2719], ["S", "8j", 0.2408, 0.17, 0.7259]], "relaxed_in": "r²SCAN+rVV10", "starting_structure": "a calculated one from the Alexandria database"}, "ground_state": {"method": "r²SCAN+rVV10", "program": "dft", "energy_above_hull_meV_per_atom": 65, "band_gap_eV": 0.65, "band_gap_with_spin_orbit_eV": 0.55, "magnetic_order": "none"}, "notes_on_the_results": {"notes": ["The remaining notes are on the crystal's structure and ground state.", "Its Ce comes out tetravalent, with no moment, which is doubtful in a compound without N, O, F or Cl: in our tests Ce was trivalent in all 30 such compounds that had a gap and a measured structure, though most of their formulas ask for that. So the real crystal, if it exists, may have moments on Ce, and then a narrower gap or none, whatever the method's usual error."]}, "run_times": {"this_property": ["HSE06 single point (11 atoms, 4×4×4 k-mesh): 1.7 min on 16 vCPUs (Intel Xeon).", "HSE06 single point with band energies (11 atoms, 20 k-points, bands at 2 k-points): 39 s on 16 vCPUs (Intel Xeon).", "HSE06+SOC single point with band energies (11 atoms, 20 k-points, bands at 2 k-points): 6.0 min on 16 vCPUs (Intel Xeon).", "Together these used 2.2 vCPU-hours."]}}